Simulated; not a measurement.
{"property": "core-level binding energies and their shifts (XPS)", "surface": "bare Si₀.₅Ge₀.₅(100), with buckled dimers (p(2×2))", "species": "SiHCl3 (trichlorosilane), after a reaction on the surface. It is split into Cl2HSi (bonded to the surface's Ge) and Cl (bonded to the surface's Si). Within the adsorbate 1 Si–Cl bond opened.", "structure_from": "r²SCAN+rVV10 in our DFT code relaxed it, after a search with a learned potential. That search was for the whole adsorbate and met this product on the way, so other products may lie lower, and the barrier to it wasn't calculated. In that functional it lies at -2.12 eV from the clean slab and the free adsorbate.", "series": ["Core levels of the products of the adsorption of the chlorosilanes on bare Si₀.₅Ge₀.₅(100), with buckled dimers (p(2×2)), changing the number of Cl", "Core levels of the products of the adsorption of SiHCl3 on the bare (100) faces of group IV, changing the crystal", "Core levels of the products of the adsorption of SiHCl3 on Si₀.₅Ge₀.₅(100), changing how the surface is ended"], "slab": "The slab was cut from the bulk crystal, with 7 atomic layers and an H-capped back. The lowest 2 layers and their H are held. Here its cell has 29 Si, 28 Ge, 17 H and 3 Cl in all, on 1.22 nm², which makes 0.82 of the added species per nm². The alloy is one random arrangement, with each layer half Ge and every dimer Si–Ge, whereas Ge gathers at a real face.", "definition": "A binding energy is the energy that takes one electron out of that atom's core shell, with the other electrons relaxed and the nuclei held, as in the main line of an X-ray photoelectron spectrum (XPS). It counts from the clean face's vacuum level, with the substrate's own lines held where they are on the clean face, as spectra are aligned in practice. A measured spectrum counts from the sample's Fermi level, and so lies several eV lower, so it's the distances between the lines here, the substrate's included, that compare with one. A shift is this line less the other, so that a positive one is a higher binding energy. Its initial-state part is the change in the depth of the shell's Kohn–Sham level without a hole, and its final-state part is the rest, which is negative where the hole is better screened. Satellites, multiplets and vibrations are left out.", "method": "Plane-wave PAW DFT in VASP 6.6.1, in r²SCAN, HSE06 and PBEsol, all on that one structure, with a cutoff of 450 eV, real-space projectors, Gaussian smearing of 0.05 eV, a shifted 2×2 mesh, and the Coulomb kernel cut off across the vacuum. The PAW files are Si_GW, Ge_d, H and Cl_GW. Each energy is the difference of two self-consistent total energies, with and without the hole (ΔSCF). The hole is spherical and has no spin, and the rest of the core is frozen. The runs have no spin. The electron leaves the slab. Our own classical correction turns the thin slab, with a hole in every cell, into a thick solid with one hole. It treats the hole as a charge in a layered dielectric (after Komsa and Pasquarello, Phys. Rev. Lett. 110, 095505, 2013), whose permittivity is the slab's own answer to a field in r²SCAN. With a hole the bands' fillings are held, with few or no empty bands, so VASP's warnings of too few bands and of their order are expected. The energy is minimised until a step gains under 3 meV, or for at most 16 steps (twice, if those still gain over 30), in PBEsol from the ground state's orbitals, and then in each other functional from the last one's. That aims at the state which grows out of the ground state, though where the hole pulls an empty level down, electrons can drift into it. Ge's 3d shell is in the valence, so a hole in its 3p shell stands in for one in 3d. HSE06 took one point of that mesh, plus r²SCAN's change from there to the whole mesh. Charges are Bader's, from critic2, and count the hole's own. They're only a rough guide to a shift, since a hole makes its atom's basin swell, and the border between two atoms of one element moves easily. So a species' gain of Bader electrons overstates what the hole draws from the slab, most of all where its atom is bonded to the surface. A bond here is a distance within about 0.4 Å of the sum of two covalent radii. For H that is 0.3 Å, so a line's fragment may be named without an H that bridges to the surface.", "scale": "The calculation gives only differences, so each functional is made to match one measured line of each element, which no shift depends on: Si 2p3/2 at 107.1 eV in SiH4 gas (our estimate from the 107.3 eV that Ozaki et al., 2016 give for Si 2p, which we take for the doublet's centre); Cl 2p3/2 at 207.39 eV in HCl gas (as given by Beach, 1985); Ge 3d5/2 at 36.85 eV in GeH4 gas (our estimate from the unresolved doublet's 36.9 eV in Perry and Jolly, 1973, on a later calibration).", "known_errors": "Our lab check was on bare and ended faces of Si, Ge, diamond and SiC, small organic molecules on Si and Ge, and bare III–V faces. r²SCAN missed 31 measured shifts between two lines of one element in one sample by 0.12 eV on average, or 25% of their mean size (HSE06 by 0.12 eV and PBEsol by 0.14 eV), and by 0.6 at most, and had the right sign in 24 of the 25 of 0.2 eV or more. It missed 6 distances between lines of unlike elements by 0.17 eV on average, or 0.06% (HSE06 by 0.16 eV and PBEsol by 0.24 eV), and by 0.3 at most. In a change of those from one species or surface to another it missed by 0.23 eV, or 25% of the changes' mean size. That met our own marks. It had no case like this one, with such a species on this sort of substrate, so these values' errors may be larger. On the molecules by which we chose the PAW files, r²SCAN's shifts differed on average from those of all-electron PySCF, whose whole core relaxes, by 0.18 eV for Si (7%; 6 molecules; 0.11 eV in the final-state part alone), 0.09 eV for Cl (3%; 7 molecules; 0.03 eV in the final-state part alone) and 0.04 eV for Ge (1%; 5 molecules; 0.10 eV in the final-state part alone). In tests on a few insulators and semiconductors, a line moved by 0.03 eV on average and 0.16 at most with the holes twice as far apart, at the same coverage (21 holes, in PBEsol); by 0.03 eV on average and 0.10 at most with a thicker slab (9 holes, in PBEsol); by 0.01 eV on average and 0.08 at most with a finer k-mesh (15 holes, in PBEsol); by 0.03 eV on average and 0.13 at most with a cutoff of 600 eV and exact projectors (9 holes, in r²SCAN). Between our thin slabs of one compound, the distance of the substrate's own lines from each other varies by up to about 0.4 eV (0.7 in SrTiO₃). No shift of a surface species from a free molecule was checked against measurements, and such a one also has the error of the face's vacuum level. The lines are for this coverage, and include the field of the species in the other cells. In three PBEsol tests outside metals, a quarter of the coverage moved a line by 0.14 to 0.37 eV, or 14 to 27% of the species' change to the vacuum level. A line also depends on its structure: bonds 0.02 Å shorter moved one molecule's Hf 4f by 0.22 eV.", "substrate": {"about": "Its own lines are of a hole on one atom near the clean slab's middle, which is only 4 Å under its outermost atoms, moved by their initial-state shifts to the mean of that element's atoms there.", "binding_energy_eV": {"Si 2p3/2": {"r²SCAN": 104.21, "HSE06": 104.23, "PBEsol": 104.29}, "Ge 3d5/2": {"r²SCAN": 33.92, "HSE06": 33.94, "PBEsol": 33.93}}, "standard_deviation_of_those_atoms'_levels_in_r²SCAN_eV": {"Si": 0.13, "Ge": 0.08}, "electronic_permittivity_in_the_slab's_middle_in_r²SCAN": 13.6, "change_of_the_vacuum_level_from_the_clean_face's_in_r²SCAN_eV": 0.08}, "lines": [{"line": "Si 2p3/2", "atom": "Si1", "which_is": "Si in Cl2HSi, bonded to H and 2 Cl, and to Ge of the surface", "atoms_like_it_with_itself": 1, "bond_lengths_ang": {"H": [1.48], "Cl": [2.06, 2.06], "surface Ge": [2.36]}, "height_over_the_clean_face's_outermost_heavy_atom_ang": 1.7, "binding_energy_eV": {"r²SCAN": 106.71, "HSE06": 106.74, "PBEsol": 106.55}, "shifts": [{"from": "the substrate's own line", "eV": {"r²SCAN": 2.5, "HSE06": 2.51, "PBEsol": 2.25}, "initial-state_part_in_r²SCAN_eV": 1.5, "final-state_part_in_r²SCAN_eV": 1.0}, {"from": "free SiHCl3's Si bonded to H and 3 Cl", "eV": {"r²SCAN": -2.84, "HSE06": -2.87, "PBEsol": -2.84}, "initial-state_part_in_r²SCAN_eV": -0.55, "final-state_part_in_r²SCAN_eV": -2.29}], "in_r²SCAN": {"bader_charge_without_and_with_the_hole_e": [2.13, 1.42], "species'_gain_of_bader_electrons_with_the_hole": 0.69, "correction_for_the_hole's_images_already_included_eV": 2.61}}, {"line": "Cl 2p3/2", "atom": "Cl2", "which_is": "Cl, bonded to Si of the surface", "atoms_like_it_with_itself": 1, "bond_lengths_ang": {"surface Si": [2.08]}, "height_over_the_clean_face's_outermost_heavy_atom_ang": 1.5, "binding_energy_eV": {"r²SCAN": 203.92, "HSE06": 203.85, "PBEsol": 203.85}, "shifts": [{"from": "free SiHCl3's Cl bonded to Si", "eV": {"r²SCAN": -2.68, "HSE06": -2.75, "PBEsol": -2.74}, "initial-state_part_in_r²SCAN_eV": -0.4, "final-state_part_in_r²SCAN_eV": -2.28}], "in_r²SCAN": {"bader_charge_without_and_with_the_hole_e": [-0.76, -0.03], "species'_gain_of_bader_electrons_with_the_hole": 0.19, "correction_for_the_hole's_images_already_included_eV": 2.53}}, {"line": "Cl 2p3/2", "atom": "Cl3", "which_is": "Cl in Cl2HSi, bonded to Si", "atoms_like_it_with_itself": 2, "bond_lengths_ang": {"Si": [2.06]}, "height_over_the_clean_face's_outermost_heavy_atom_ang": 1.5, "binding_energy_eV": {"r²SCAN": 204.73, "HSE06": 204.68, "PBEsol": 204.61}, "shifts": [{"from": "free SiHCl3's Cl bonded to Si", "eV": {"r²SCAN": -1.88, "HSE06": -1.92, "PBEsol": -1.98}, "initial-state_part_in_r²SCAN_eV": 0.04, "final-state_part_in_r²SCAN_eV": -1.92}], "in_r²SCAN": {"bader_charge_without_and_with_the_hole_e": [-0.76, -0.02], "species'_gain_of_bader_electrons_with_the_hole": 0.34, "correction_for_the_hole's_images_already_included_eV": 2.67}}, {"line": "Ge 3d5/2", "atom": "Ge4", "which_is": "surface Ge bonded to 3 Si, and to Si of the species", "atoms_like_it_with_itself": 1, "bond_lengths_ang": {"Si": [2.4, 2.42, 2.45], "species Si": [2.36]}, "height_over_the_clean_face's_outermost_heavy_atom_ang": -0.5, "binding_energy_eV": {"r²SCAN": 34.11, "HSE06": 34.17, "PBEsol": 34.1}, "shifts": [{"from": "the substrate's own line", "eV": {"r²SCAN": 0.19, "HSE06": 0.23, "PBEsol": 0.18}, "initial-state_part_in_r²SCAN_eV": 0.08, "final-state_part_in_r²SCAN_eV": 0.11}], "in_r²SCAN": {"bader_charge_without_and_with_the_hole_e": [-0.33, -1.11], "correction_for_the_hole's_images_already_included_eV": 2.34}}, {"line": "Si 2p3/2", "atom": "Si5", "which_is": "surface Si bonded to 3 Ge, and to Cl of the species", "atoms_like_it_with_itself": 1, "bond_lengths_ang": {"Ge": [2.4, 2.4, 2.45], "species Cl": [2.08]}, "height_over_the_clean_face's_outermost_heavy_atom_ang": -0.5, "binding_energy_eV": {"r²SCAN": 105.04, "HSE06": 105.08, "PBEsol": 105.05}, "shifts": [{"from": "the substrate's own line", "eV": {"r²SCAN": 0.84, "HSE06": 0.85, "PBEsol": 0.76}, "initial-state_part_in_r²SCAN_eV": 0.67, "final-state_part_in_r²SCAN_eV": 0.17}], "in_r²SCAN": {"bader_charge_without_and_with_the_hole_e": [0.93, 0.11], "correction_for_the_hole's_images_already_included_eV": 2.32}}], "agreement_of_the_functionals": {"shifts_whose_sign_they_agree_on": 6, "shifts_whose_sign_they_disagree_on": 0, "their_mean_span": "0.10 eV, or 6% of the shifts' mean size"}, "clean_face's_top_atoms'_binding_energies_in_r²SCAN_eV": ["Ge bonded to Si and 2 Ge, 0.0 Å deep: 33.40", "Si bonded to 3 Ge, 0.9 Å deep: 104.36", "Ge bonded to 2 Si and Ge, 0.0 Å deep: 33.38", "Ge bonded to 3 Si, 0.1 Å deep: 33.32", "Si bonded to Si and 2 Ge, 0.9 Å deep: 104.31", "Si bonded to 2 Si and Ge, 0.9 Å deep: 104.28", "Ge bonded to Si and 3 Ge, 1.5 Å deep: 33.81", "Si bonded to Si and 3 Ge, 1.6 Å deep: 104.17"], "structure": {"about": "In Å, with z along the outward normal. The atoms with lines are numbered, and the rest of the species and the slab's nearest atoms follow.", "cell_ang": [[11.067, 0.0, 0.0], [0.0, 11.067, 0.0], [0.0, 0.0, 23.0]], "atoms": ["Si1 0.00 0.00 0.00", "Cl2 3.11 -2.65 -0.15", "Cl3 -1.17 1.70 -0.13", "Ge4 0.94 -0.46 -2.12", "Si5 2.70 -2.15 -2.13", "H 0.93 0.20 1.13", "Cl -1.22 -1.59 0.49", "Ge 1.70 -3.98 -3.31", "Ge 4.56 -1.09 -3.22", "Si 1.86 1.44 -3.28", "Si -0.90 -1.34 -3.42", "Si -1.66 -3.36 -2.49", "Si 0.45 -2.64 -4.86", "Ge 3.21 0.15 -4.83", "Si -3.04 3.58 -2.54"]}, "run_times": ["the ground state of a slab in VASP, in PBEsol and then r²SCAN, with its answer to a field (77 atoms): 989 s on 16 vCPUs (Intel Xeon).", "the ground state of a slab in VASP, in PBEsol and then r²SCAN and then HSE06 (77 atoms): 1,300 s on 16 vCPUs (AMD EPYC).", "a core hole of a slab in VASP, in PBEsol and then r²SCAN, 5 runs (77 atoms): 407 to 636 s each on 16 vCPUs (AMD EPYC, Intel Xeon).", "a core hole of a slab in VASP, in PBEsol and then r²SCAN and then HSE06, 5 runs (77 atoms): 860 to 1,783 s each on 16 vCPUs (AMD EPYC, Intel Xeon)."]}